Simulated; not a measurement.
{"formula": "MoCoIr2", "space_group": "Amm2", "property": "relaxed structure and formation energy", "method": {"name": "r²SCAN", "program": "dft", "known_error": "On magnetic metals in our tests, it missed measured formation enthalpies by 0.08 eV per atom and volumes by 2% on average. Its competing phases and elements may have used any of our builds. Put on one zero, their energies agreed within 0.13 meV per atom in nine of ten, but about one magnetic run in fifty ended in another state."}, "notes": ["A learned potential took the relaxation's first steps, and DFT finished it. No distortion of lower symmetry was looked for, except any that an order of spins or orbitals brings, so the crystal may be unstable against one.", "The values with spin–orbit coupling rest on a further run, with no atom moved and the spins started along c. All the others leave it out.", "The hull is built from a list of measured and predicted phases of these elements, in the same method. Most of those were relaxed by a learned potential and then loosely by DFT, which in a few left the potential's cell as it was.", "In our tests the cohesive energies of 22 transition metals missed by 0.4 eV per atom on average, and a compound carries its elements' errors in proportion.", "The states at the Fermi level are averaged over about 0.1 eV.", "A label such as Mo1 counts that element's sites, in the structure's order.", "The formation energy is relative to bcc Mo, ferromagnetic fcc Co (lower in r²SCAN than its usual form) and fcc Ir.", "Our list of phases has no other structure of this formula, so none was compared.", "r²SCAN puts the magnetic metals Cr, Fe and Co too low in energy beside many of their compounds, so one that has been made can seem unstable, most of all where that element is among its competing phases. In our tests, the formation energies of CoSb, Co₂P, Zr₂Co, HfCo₂, FeGe, FeSi and Cr₃Si lay about 0.1 to 0.2 eV per atom above measured ones, but those of Pt's alloys with Cr or Fe (CrPt₃, FePt, FePt₃ and Fe₃Pt) lay about as far below.", "r²SCAN can give a metal moments that are too large, or that the real one lacks, and can choose the wrong order."], "structure": {"cell": {"a": 4.307, "b": 5.437, "c": 9.343}, "sites": [["Mo", "2a", 0, 0, 0], ["Mo", "2b", 0.5, 0, 0.3296], ["Co", "4d", 0, 0.2479, 0.2485], ["Ir", "2a", 0, 0, 0.4976], ["Ir", "2b", 0.5, 0, 0.8333], ["Ir", "4e", 0.5, 0.2501, 0.5893]], "relaxed_in": "r²SCAN", "before_relaxation": {"source": "a calculated one from the Open Quantum Materials Database", "space_group": "Amm2", "cell": {"a": 4.304, "b": 5.47, "c": 9.392}, "sites": [["Mo", "2a", 0, 0, 0], ["Mo", "2b", 0.5, 0, 0.3304], ["Co", "4d", 0, 0.2487, 0.2512], ["Ir", "2a", 0, 0, 0.5008], ["Ir", "2b", 0.5, 0, 0.8314], ["Ir", "4e", 0.5, 0.2494, 0.5896]]}}, "values": {"formation_energy_eV_per_atom": -0.228, "energy_above_hull_meV_per_atom": 43, "cohesive_energy_eV_per_atom": 6.38, "band_gap_eV": 0.0, "states_at_fermi_level_per_eV_per_atom": 0.58, "unenhanced_sommerfeld_coefficient_mJ_per_K2_per_mol_of_atoms": 1.36, "density_g_per_cm3": 16.37, "volume_Å3_per_atom": 13.67, "magnetic_order": "antiferromagnetic", "kind_of_order_is_decided_in_this_method": true, "net_moment_μB_per_formula_unit": 0.0, "formation_energy_with_spin_orbit_eV_per_atom": -0.229, "band_gap_with_spin_orbit_eV": 0.0, "states_at_fermi_level_with_spin_orbit_per_eV_per_atom": 0.58, "dimensions_of_bonding": 3, "is_polar": true, "nearest_neighbours_Å": {"Co–Ir": 2.62, "Mo–Ir": 2.62, "Ir–Ir": 2.65}, "neighbours": {"Mo1": "8 Ir (2 at 2.66, 4 at 2.68 and 2 at 2.72 Å) and 4 Co (2 at 2.68 and 2 at 2.72 Å) [anticuboctahedron]", "Mo2": "8 Ir at 2.62 to 2.78 Å and 4 Co at 2.65 Å [anticuboctahedron]", "Co": "6 Ir at 2.62 to 2.72 Å, 4 Mo (2 at 2.65, 1 at 2.68 and 1 at 2.72 Å) and 2 Co at 2.70 and 2.74 Å [anticuboctahedron]", "Ir1": "4 Mo (2 at 2.66 and 2 at 2.72 Å), 4 Ir at 2.69 Å and 4 Co (2 at 2.69 and 2 at 2.72 Å) [anticuboctahedron]", "Ir2": "4 Ir (2 at 2.65 and 2 at 2.75 Å), 4 Mo (2 at 2.66 and 2 at 2.72 Å) and 4 Co at 2.67 Å [anticuboctahedron]", "Ir3": "2 Co at 2.62 Å, 4 Mo (1 at 2.62, 2 at 2.68 and 1 at 2.78 Å) and 6 Ir at 2.65 to 2.75 Å [anticuboctahedron]"}, "shortest_distances_of_other_pairs_Å": {"Mo–Mo": 3.76}, "lowest_mixture_of_other_formulas": [{"formula": "MoIr2", "space_group": "Pnma", "share_of_atoms": 0.75, "formation_energy_eV_per_atom": -0.361, "structure_is_from": "Alexandria"}, {"formula": "Co", "share_of_atoms": 0.25}], "energy_above_that_mixture_meV_per_atom": 43}, "run_times": {"relaxation_and_ground_state": ["The learned potential PET-OMat, first guess at the structure, which DFT may not use (8 atoms): 9 s on 4 vCPUs (AMD EPYC).", "r²SCAN single point, 6 runs (8 atoms): from 8 s (96 k-points, spin-polarised) to 31 s (512 k-points, spin-polarised, light settings) on 4 vCPUs (AMD EPYC), summing to 1.7 min.", "r²SCAN single point, 12 runs (spin-polarised): from 14 s (8 atoms, 420 k-points, light settings) to 31 s (16 atoms, 432 k-points) on 16 vCPUs, summing to 4.5 min.", "r²SCAN relaxation, 3 runs (spin-polarised, 5 steps): from 18 s (8 atoms, 360 k-points) to 40 s (16 atoms, 180 k-points) on 16 vCPUs (AMD EPYC), summing to 87 s.", "r²SCAN single point with band energies (16 atoms, 432 k-points, bands at 195 k-points, spin-polarised): 62 s on 16 vCPUs (AMD EPYC).", "r²SCAN single point with density of states (16 atoms, 108 k-points, 864-point k-mesh for the density of states, spin-polarised): 41 s on 16 vCPUs (AMD EPYC).", "r²SCAN+SOC single point with density of states (16 atoms, 108 k-points, 864-point k-mesh for the density of states): 1.7 min on 16 vCPUs (AMD EPYC).", "Together these used 2.6 vCPU-hours."]}}